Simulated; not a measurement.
{"formula": "ThOSe", "space_group": "P4/nmm", "property": "relaxed structure and ground state", "method": {"name": "r²SCAN+rVV10", "program": "dft", "spin_orbit_shift_from": {"band gap": "r²SCAN+rVV10+SOC", "formation energy": "r²SCAN+rVV10+SOC"}, "in_general": "The crystal is relaxed with density functional theory in a plane-wave PAW code, using r²SCAN+rVV10, with spin. That is r²SCAN, a meta-GGA functional, with the nonlocal rVV10 term for dispersion forces. DFT starts from a learned potential's guess (PET-MAD or PET-OMat) where that lies near the starting structure, and from the starting structure too where the guess goes far. A few collinear magnetic orders are tried wherever a moment survives, and the relaxation keeps the starting symmetry unless such an order lowers it. All this is at 0 K, for perfectly ordered crystals, without zero-point energy, spin–orbit coupling or a Hubbard U."}, "notes": ["Thorium has no stable isotope, so this crystal is radioactive."], "values": {"volume_Å3_per_atom": 19.02, "density_g_per_cm3": 9.52, "formation_energy_eV_per_atom": -3.272, "cohesive_energy_eV_per_atom": 7.24, "band_gap_eV": 1.16, "least_direct_gap_eV": 1.16, "formation_energy_with_spin_orbit_eV_per_atom": -3.27, "band_gap_with_spin_orbit_eV": 0.96, "magnetic_order": "none"}, "structure": {"origin_choice": 2, "cell": {"a": 4.028, "c": 7.031}, "sites": [["Th", "2c", 0.25, 0.25, 0.1883], ["O", "2a", 0.75, 0.25, 0], ["Se", "2c", 0.25, 0.25, 0.638]], "relaxed_in": "r²SCAN+rVV10", "starting_structure": "a measured one from the Crystallography Open Database", "before_relaxation": {"space_group": "P4/nmm", "origin_choice": 2, "cell": {"a": 4.018, "c": 7.02}, "sites": [["Th", "2c", 0.25, 0.25, 0.1896], ["O", "2a", 0.75, 0.25, 0], ["Se", "2c", 0.25, 0.25, 0.6367]]}}, "measured": ["Measured at 100 K: a = 4.018 Å and c = 7.020 Å (Koscielski et al., Inorganic Chemistry, 2012; COD 4329800). The relaxed volume is 0.7% larger. In the measured cell, the relaxed fractional coordinates put every atom within 0.01 Å of its measured place."], "notes_on_the_results": {"notes": ["Relaxed ThOSe: space group P4/nmm, 6 atoms in the primitive cell, 19.02 Å³ per atom, 9.52 g/cm³", "Neighbours: Th has 4 O at 2.41 Å and 5 Se (4 at 3.10 and 1 at 3.16 Å) [1 more Se at 3.87 Å]. O has 4 Th at 2.41 Å. Se has 5 Th (4 at 3.10 and 1 at 3.16 Å). The shortest Th–Th distance is 3.89 Å.", "Formation energy: −3.272 eV per atom, from fcc Th (space group Fm-3m), O₂ molecules and trigonal Se (space group P3_121).", "Magnetism: no moments survive from a start with parallel spins.", "Band gap (r²SCAN+rVV10): 1.16 eV, direct, at Γ.", "Band gap in r²SCAN+rVV10, with spin–orbit coupling: 0.96 eV, against 1.16 eV without it. With it the gap is direct, or nearly so.", "In r²SCAN+rVV10 the coupling raises the formation energy by 0.002 eV per atom, to −3.270."]}, "run_times": {"this_calculation": ["r²SCAN+rVV10 single point, 3 runs (6 atoms): from 4 s (75 k-points) to 8 s (384 k-points) on 4 vCPUs, summing to 18 s.", "r²SCAN+rVV10 relaxation (6 atoms, 72 k-points, 7 steps): 9 s on 4 vCPUs (Intel Xeon).", "r²SCAN+rVV10 single point with band energies, 2 runs (6 atoms, 72 k-points): 5 s (bands at 3 k-points) and 7 s (bands at 63 k-points) on 4 vCPUs.", "r²SCAN+rVV10+SOC single point with band energies (6 atoms, 75 k-points, bands at 9 k-points): 9 s on 4 vCPUs (AMD EPYC).", "r²SCAN+rVV10+SOC single point with band energies (6 atoms, 75 k-points, with a search for the band edges over many further k-points): 5 s on 16 vCPUs (Intel Xeon).", "Together these used 4.5 vCPU-minutes."]}}